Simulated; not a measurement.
{"formula": "MnSeO4·5H2O", "space_group": "P-1", "property": "relaxed structure and formation energy", "method": {"name": "r²SCAN+U+rVV10 (U = 1.7 eV on Mn)", "program": "dft", "known_error": "On molecular and organic crystals with hydrogen in our tests, none with a Hubbard U, it put 14 formation energies 0.1 eV per atom below their measured enthalpies, and made volumes 5% too small, on average. Its competing phases and elements may have used any of our builds. Put on one zero, their energies agreed within 0.13 meV per atom in nine of ten, but about one magnetic run in fifty ended in another state."}, "notes": ["The hull is built from a list of measured and predicted phases of these elements, in the same method. Most of those were relaxed by a learned potential and then loosely by DFT, which in a few left the potential's cell as it was.", "The energies of the metals with a U, and of O₂, F₂ and Cl₂, each have a shift that is fitted to measured formation enthalpies.", "The formation energy leaves out zero-point energy, which matters with so much hydrogen.", "A label such as Mn1 counts that element's sites, in the structure's order.", "The formation energy is relative to Mn's fitted energy, H₂ molecules, trigonal Se and O₂'s fitted energy.", "Our list of phases has no other structure of this formula, so none was compared.", "In our tests on oxides of divalent Mn or Ni, the gap in r²SCAN with a U was mostly too narrow, by up to 1.8 eV.", "r²SCAN+U+rVV10 can choose the wrong magnetic order, or give one to a crystal that really has none."], "caution": "Some of these results are doubtful; see the notes after them.", "values": {"formation_energy_eV_per_atom": -1.149, "energy_above_hull_meV_per_atom": 14, "band_gap_eV": 2.78, "gap_is_direct": true, "least_direct_gap_eV": 2.78, "density_g_per_cm3": 2.49, "volume_Å3_per_atom": 9.13, "magnetic_order": "ferromagnetic", "kind_of_order_is_decided_in_this_method": false, "net_moment_μB_per_formula_unit": 5.0, "dimensions_of_bonding": 1, "is_polar": false, "nearest_neighbours_Å": {"H–O": 0.97, "Se–O": 1.64, "Mn–O": 2.11}, "neighbours": {"Mn1 and Mn2": "6 O at 2.11 to 2.21 Å [MnO₆ octahedron, angles 82 to 98°]", "H1, H3 and H10": "1 O at 0.98 Å, facing 1 O at 1.70 to 1.74 Å (O–H···O 169 to 171°)", "H2 and H6": "1 O at 0.97 Å, facing 1 O at 2.01 to 2.08 Å (O–H···O 142 to 157°)", "H4, H5, H7, H8 and H9": "1 O at 0.98 Å, facing 1 O at 1.77 to 1.84 Å (O–H···O 165 to 172°)", "Se": "4 O (1 at 1.64 and 3 at 1.65 Å) [SeO₄ tetrahedron]", "O1, O2, O4 and O6": "2 H at 0.97 to 0.98 Å (106 to 109° apart) and 1 Mn at 2.11 to 2.17 Å", "O3 and O5": "1 Se at 1.65 Å and 1 Mn at 2.20 to 2.21 Å (Se–O–Mn 133 to 135°)", "O7": "2 H at 0.97 and 0.98 Å (106° apart)", "O8 and O9": "1 Se at 1.64 to 1.65 Å"}, "lowest_mixture_of_other_formulas": [{"formula": "H2O", "space_group": "R-3", "share_of_atoms": 0.714, "formation_energy_eV_per_atom": -1.085, "structure_is_from": "the Materials Project"}, {"formula": "Mn(SeO3)2", "space_group": "P2_1/c", "share_of_atoms": 0.214, "formation_energy_eV_per_atom": -1.195, "structure_is_from": "the Materials Project"}, {"formula": "MnO2", "space_group": "P4_2/mnm", "share_of_atoms": 0.071, "formation_energy_eV_per_atom": -1.849, "structure_is_from": "the Materials Project"}], "energy_above_that_mixture_meV_per_atom": 14}, "structure": {"cell": {"a": 6.235, "b": 6.333, "c": 10.614, "alpha": 76.39, "beta": 82.23, "gamma": 70.71}, "sites": [["Mn", "1a", 0, 0, 0], ["Mn", "1g", 0, 0.5, 0.5], ["H", "2i", 0.103, 0.3219, 0.0973], ["H", "2i", 0.1304, 0.1481, 0.7102], ["H", "2i", 0.1656, 0.6207, 0.8774], ["H", "2i", 0.2231, 0.8012, 0.5112], ["H", "2i", 0.2526, 0.6203, 0.6442], ["H", "2i", 0.2621, 0.9362, 0.2977], ["H", "2i", 0.2955, 0.1089, 0.3702], ["H", "2i", 0.3592, 0.1518, 0.6301], ["H", "2i", 0.3599, 0.1739, 0.8678], ["H", "2i", 0.447, 0.901, 0.8911], ["Se", "2i", 0.3573, 0.5244, 0.211], ["O", "2i", 0.0275, 0.7285, 0.9088], ["O", "2i", 0.1491, 0.7033, 0.5752], ["O", "2i", 0.174, 0.7841, 0.1757], ["O", "2i", 0.1947, 0.1879, 0.6229], ["O", "2i", 0.2918, 0.4038, 0.3604], ["O", "2i", 0.3146, 0.0354, 0.8986], ["O", "2i", 0.3402, 0.9462, 0.3685], ["O", "2i", 0.3538, 0.367, 0.1092], ["O", "2i", 0.3866, 0.4498, 0.7933]], "relaxed_in": "r²SCAN+U+rVV10 (U = 1.7 eV on Mn)", "before_relaxation": {"source": "a measured one from the Crystallography Open Database", "space_group": "P-1", "cell": {"a": 6.263, "b": 6.471, "c": 10.898, "alpha": 75.63, "beta": 81.45, "gamma": 70.57}, "sites": [["Mn", "1a", 0, 0, 0], ["Mn", "1g", 0, 0.5, 0.5], ["H", "2i", 0.054, 0.3, 0.101], ["H", "2i", 0.133, 0.145, 0.694], ["H", "2i", 0.144, 0.653, 0.886], ["H", "2i", 0.227, 0.755, 0.521], ["H", "2i", 0.246, 0.611, 0.627], ["H", "2i", 0.272, 0.955, 0.313], ["H", "2i", 0.306, 0.074, 0.37], ["H", "2i", 0.313, 0.14, 0.623], ["H", "2i", 0.365, 0.157, 0.881], ["H", "2i", 0.413, 0.933, 0.898], ["Se", "2i", 0.3504, 0.5265, 0.2098], ["O", "2i", 0.0302, 0.7356, 0.9087], ["O", "2i", 0.1644, 0.6833, 0.5735], ["O", "2i", 0.1695, 0.7792, 0.1708], ["O", "2i", 0.1843, 0.1889, 0.6207], ["O", "2i", 0.2807, 0.4163, 0.3564], ["O", "2i", 0.3167, 0.0329, 0.9008], ["O", "2i", 0.3408, 0.9503, 0.3687], ["O", "2i", 0.3486, 0.3656, 0.1165], ["O", "2i", 0.3959, 0.4498, 0.7962]]}}, "measured": ["Measured at 295 K: a = 6.263 Å, b = 6.471 Å, c = 10.898 Å, α = 75.63°, β = 81.45° and γ = 70.57° (Euler et al., Zeitschrift für Kristallographie - New Crystal Structures 218, 9, 2003; COD 8100297). The relaxed volume is 4.7% smaller. In the measured cell, the relaxed fractional coordinates put every atom but H within 0.14 Å of its measured place, and every H within 0.38 Å. A measured place of H is often rough, above all where it was found with X-rays, which hardly see H and put it too near the atom that it is bonded to."], "notes_on_the_results": {"notes": ["DFT reaches this structure both by itself and after a learned potential has taken the relaxation's first steps. No distortion of lower symmetry was looked for, except any that an order of spins or orbitals brings, so the crystal may be unstable against one.", "Another state ties with parallel spins, which are shown by convention.", "The lowest orders that were compared lie within 1 meV per magnetic atom of each other, so in this method the crystal would order only below about 10 K, if at all, unless other pairs of spins couple more strongly.", "Through its 6 O, each Mn shares corners with 2 Se. Through its 4 O, Se shares corners with 2 Mn.", "The strongest bonds, judged by their lengths, form chains and separate H₂O groups, and the shortest contact between those is H–O at 1.70 Å. That joins two of one kind of part, and not parts of different kinds. Between atoms other than H it is O–O at 2.68 Å.", "The relaxed crystal is itself among the listed phases, one from the Materials Project, and the Materials Project or the COD lists a sample in its space group.", "The magnetic order is undecided, since the lowest states are too close to rank with confidence.", "The gap depends on the order: in r²SCAN+U+rVV10 and on the same k-points, another state, with opposed spins and no net moment, has a gap that is 0.08 eV wider.", "Occupations of the d shells' natural orbitals, out of 1 for each spin, with U = 1.7 eV on Mn: Mn1, majority 1.00 × 3, 0.99, 0.98 and minority 0.09, 0.07, 0.03, 0.02, 0.01; Mn2, majority 1.00 × 3, 0.99, 0.98 and minority 0.09, 0.07, 0.03, 0.02, 0.01.", "The band gap is direct, at Γ. Both edges of the gap belong to the majority spin. The valence bands are as high at the zone-boundary point k = (0, 0, 0.5), to within 0.01 eV. Here k is in the reciprocal axes of the conventional cell."]}, "run_times": {"relaxation_and_ground_state": ["The learned potential PET-OMat, first guess at the structure, which DFT may not use (42 atoms): 18 s on 4 vCPUs (AMD EPYC).", "r²SCAN+U+rVV10 single point, 21 runs (spin-polarised): from 11 s (42 atoms, 32 k-points, light settings) to 28 s (84 atoms, 16 k-points, light settings) on 16 vCPUs, summing to 5.7 min.", "r²SCAN+U+rVV10 relaxation, 5 runs (spin-polarised): from 25 s (42 atoms, 18 k-points, 7 steps) to 76 s (84 atoms, 54 k-points, 2 steps) on 16 vCPUs (AMD EPYC), summing to 3.5 min.", "r²SCAN+U+rVV10 single point with band energies, 2 runs (42 atoms, 108 k-points, spin-polarised): 29 s (bands at 14 k-points) and 57 s (bands at 108 k-points) on 16 vCPUs (AMD EPYC).", "Together these used 2.8 vCPU-hours."]}}